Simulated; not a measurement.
{"formula": "MgFe3(PO4)3", "space_group": "P1", "property": "effective masses", "method": {"name": "r²SCAN+U without spin–orbit coupling or phonons, as the bare bands' conductivity masses, averaged over each edge's carriers at 300 K", "program": "The DFT code and BoltzTraP2 26.3.1"}, "notes": ["A carrier's mass is the harmonic mean over directions.", "The distance to the next band is the least at one k-point, among the states within 0.1 eV of the edge.", "The moments are held in their order, which a real crystal may have lost at 300 K. Another order, even of nearly the same energy, can halve or double a heavy mass.", "Values are capped at 50 mₑ. A heavier mass is only rough, and the interpolation's noise can make it far too light.", "These masses can depend strongly on the U, and with the same U two codes differed by a quarter in one of our tests. Real carriers in such a crystal may hop as small polarons, which are left out.", "The remaining notes are on the crystal's structure and ground state.", "In our tests on oxides, the gap in r²SCAN with a U missed measured ones by 0.5 eV on average, and was about as often too wide as too narrow.", "r²SCAN+U can choose the wrong magnetic order, or give one to a crystal that really has none."], "caution": "Some of these results are doubtful; see the notes after them.", "values": {"electron_mass_mₑ": 36, "electron_masses_by_direction_mₑ": {"at 7° from b": 20, "at 8° from the normal to the bc plane": 30, "normal to the ab plane": "over 50"}, "electron_density_of_states_mass_mₑ": 11, "effective_density_of_conduction_states_at_300_K_per_cm3": 8.7e+20, "distance_to_the_next_conduction_band_of_its_spin_eV": 0.07, "hole_mass_mₑ": 36, "hole_masses_by_direction_mₑ": {"at 8° from the normal to the bc plane": 18, "at 7° from b": 36, "normal to the ab plane": "over 50"}, "hole_density_of_states_mass_mₑ": 14, "effective_density_of_valence_states_at_300_K_per_cm3": 1.4e+21, "distance_to_the_next_valence_band_of_its_spin_eV": 0.33}, "structure": {"cell": {"a": 5.348, "b": 5.312, "c": 10.652, "alpha": 88.58, "beta": 86.56, "gamma": 59.49}, "sites": [["Mg", "1a", -0.028, -0.0059, 0.0699], ["Fe", "1a", -0.0058, 0.5391, 0.3363], ["Fe", "1a", 0.5027, -0.0348, 0.6663], ["Fe", "1a", 0.5063, 0.5059, -0.0793], ["P", "1a", 0.4729, 0.0077, 0.1519], ["P", "1a", 0.4637, 0.5193, 0.5031], ["P", "1a", 1.0212, 0.4855, 0.8663], ["O", "1a", 0.0634, 0.7188, 0.9301], ["O", "1a", 0.3179, 0.2852, 0.8009], ["O", "1a", 0.2123, 0.1818, 0.2456], ["O", "1a", 0.2603, 0.6302, 0.3906], ["O", "1a", 0.3994, 0.8049, 0.085], ["O", "1a", 0.3275, 0.738, 0.6108], ["O", "1a", 0.5293, 0.2124, 0.5349], ["O", "1a", 0.5331, 0.2051, 0.0648], ["O", "1a", 0.7537, 0.6272, 0.7859], ["O", "1a", 0.7748, 0.8312, 0.2137], ["O", "1a", 0.7505, 0.5095, 0.4561], ["O", "1a", 0.9362, 0.3226, 0.9661]], "relaxed_in": "r²SCAN+U (U = 2.5 eV on Fe)", "starting_structure": "a calculated one from the Materials Project"}, "ground_state": {"method": "r²SCAN+U", "program": "dft", "energy_above_hull_meV_per_atom": 89, "magnetic_order": "antiferromagnetic"}, "notes_on_the_results": {"notes": ["Electrons: 20.0 mₑ at 7° from b, 30.4 at 8° from the normal to the bc plane and over 100000 normal to the ab plane, with a harmonic mean of 36.2. Their density-of-states mass, with all bands and valleys, is 10.7 mₑ. At the edge's own wavevector, the next band of its spin lies 0.14 eV higher. Among the states within 0.1 eV of the edge, that vertical distance falls to about 0.07 eV.", "Holes: 18.4 mₑ at 8° from the normal to the bc plane, 35.8 at 7° from b and over 100000 normal to the ab plane, with a harmonic mean of 36.5. Their density-of-states mass, with all bands and valleys, is 14.4 mₑ. At the edge's own wavevector, the next band of its spin lies 0.50 eV lower. Among the states within 0.1 eV of the edge, that vertical distance falls to about 0.33 eV.", "The magnetic cell is twice as large as the crystal's primitive cell. That folds the bands, so the next band can be the same one, brought from another wavevector.", "The remaining notes are on the crystal's structure and ground state.", "The crystal's relaxation moved far from the starting structure."], "on_the_method": {"known_error": "We have no test on magnets or on bands as narrow as its electrons' and holes', whose masses depend strongly on the functional and the U, and whose real carriers often hop as small polarons."}}, "run_times": {"this_property": ["r²SCAN+U single point with band energies, 5 runs (38 atoms, 84 k-points, spin-polarised): from 2.2 min (bands at 1 k-point) to 11 min (bands at 320 k-points) on 16 vCPUs, summing to 25 min.", "BoltzTraP2, band interpolation and Boltzmann transport (38 atoms, 10 bands, 58 irreducible k-points): 4 s on 4 vCPUs (AMD EPYC).", "Together these used 6.7 vCPU-hours."]}}